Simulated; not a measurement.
{"formula": "Rb3Sr2PaS6", "space_group": "C2/m", "property": "orbital make-up of the electronic states", "method": {"name": "r²SCAN+rVV10, with Löwdin's projections of the states", "program": "our DFT code", "known_error": "In our tests on 61 crystals, our DFT code and VASP agreed within 0.05 eV on a centre and 1 point on a share nine times in ten, but another choice of orbitals often changes a share by 10 to 60% of itself, and typically moves a centre by 0.1 eV, or by 0.3 for an early metal's d and 0.7 for a metal's p."}, "notes": ["Our DFT code projects the states on free atoms' orbitals, made orthogonal by Löwdin's method, and our own script averages over energy, so counts and shares are approximate.", "A shell's centre is the mean energy of the middle 80% of its filled states, over all its element's atoms, and its marks are the means around their 10% and 90% points. Its count includes its share of the bonds, so a formally empty shell has one too.", "Energies are from the valence-band top, and states are counted down to −12 eV, or −17 for Rb 4p, Pa 6d and S 3p. A shell may have gaps between its marks, so its centre is a mean and needn't be a level. Weight in a distant band can pull a mark far out, and the centre too.", "In reality the 5f states of Pa are much changed by spin–orbit coupling and by correlation, which are left out, so their figures are only a rough guide.", "The shares of the highest filled and the lowest empty state are means over any states that are degenerate with them. Those within 0.3 eV can differ, since a flatter band nearby can outweigh that state.", "The rest of the states lies in shells that aren't named, such as most elements' outer s, or in no orbital, as between the atoms. Most metals' empty p shells aren't projected on, so their neighbours' counts and shares take in part of that weight.", "The empty d shell of Sr is projected on for the shares, and not for the counts.", "The d shells of Sr and Pa are wide enough to take in part of the neighbours' states, so their weight in the filled states can be too high.", "These states are calculated without spin–orbit coupling, which would split Rb 4p.", "The remaining notes are on the crystal's structure and ground state.", "Few compounds of Pa have been made, so a missing competing phase is likelier than usual.", "The gap in r²SCAN+rVV10 is typically 20 to 30% too narrow, by our tests.", "With spin–orbit coupling a gap in r²SCAN+rVV10 is usually too narrow, so it needn't be nearer the real one than the gap without."], "structure": {"cell": {"a": 7.363, "b": 12.728, "c": 7.955, "beta": 107.95}, "sites": [["Rb", "2a", 0, 0, 0], ["Rb", "4g", 0, 0.3261, 0], ["Sr", "4h", 0, 0.166, 0.5], ["Pa", "2d", 0, 0.5, 0.5], ["S", "4i", 0.2674, 0, 0.7009], ["S", "8j", 0.2169, 0.3493, 0.6988]], "relaxed_in": "r²SCAN+rVV10", "starting_structure": "a calculated one from the Alexandria database"}, "values": {"filled_shells": {"Rb 4p": {"electrons_per_atom": 6.0, "centre_eV": -9.85, "lower_mark_eV": -10.5, "upper_mark_eV": -9.6}, "Pa 6d": {"electrons_per_atom": 2.8, "centre_eV": null, "lower_mark_eV": null, "upper_mark_eV": -1.4}, "Pa 5f": {"electrons_per_atom": 1.6, "centre_eV": -0.62, "lower_mark_eV": -2.2, "upper_mark_eV": -0.4}, "S 3p": {"electrons_per_atom": 5.0, "centre_eV": -0.99, "lower_mark_eV": -2.0, "upper_mark_eV": -0.3}}, "shares_within_0.3_eV_of_the_valence_band_top_percent": {"S 3p": 91, "Sr 4d": 4, "Pa 5f": 2, "the rest": 3}, "shares_within_0.3_eV_of_the_conduction_band_bottom_percent": {"Pa 5f": 94, "S 3p": 2, "Sr 4d": 2, "the rest": 2}, "shares_of_the_highest_filled_state_percent": {"S 3p": 97, "the rest": 3}, "shares_of_the_lowest_empty_state_percent": {"Pa 5f": 96, "Sr 4d": 3, "the rest": 1}}, "ground_state": {"method": "r²SCAN+rVV10", "program": "our DFT code", "energy_above_hull_meV_per_atom": 0, "magnetic_order": "none"}, "notes_on_the_results": {"notes": ["Part of Pa 6d lies far down, among the s bands, which pull its lower mark down to −11.0 eV, and can pull its centre too, which comes out at −3.44 eV, so neither is given as a value.", "The highest energy at which Rb 4p holds most of the states is −9.29 eV, and the next band begins 6.85 eV above that."]}, "run_times": {"this_property": ["Our DFT code, r²SCAN+rVV10 single point with density of states, 2 runs (12 atoms, 4×4×4 k-mesh, 648-point k-mesh for the density of states): 40 to 51 s each on 16 vCPUs.", "Of these, the runs added for the analysis of the shells (methods run: r²SCAN+rVV10) used 14 vCPU-minutes.", "Of these, the runs added for the analysis of the band edges (methods run: r²SCAN+rVV10) used 11 vCPU-minutes.", "A calculation may also rest on runs that weren't added for it."]}}